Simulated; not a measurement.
{"formula": "YbBe13", "space_group": "Fm-3c", "property": "optical response and colour of a metal", "method": {"name": "r²SCAN", "program": "dft", "known_error": "In our tests on 21 metals, its reflectance near 633 nm missed the measured one by 4 percentage points in the median, but by 19 to 28 in copper, TiN and AuAl₂, and in an earlier test by 38 in VN."}, "notes": ["The spectrum is that of independent particles, without local fields or spin–orbit coupling. The free electrons' damping isn't calculated, but taken as 0.1 eV. The transitions between bands are smeared by 0.1 eV, and their lifetimes, which would smooth peaks and dips, are left out.", "A reflectance is a flat surface's at normal incidence, and the colour is that of its mirror reflection in daylight. They and ε are means over polarisations. The film is free-standing and has that mean ε, and the sunlight is AM1.5G. The sphere is far smaller than the wavelength, and a value for a range is a mean over photon energy.", "Correlation, which makes the electrons of a narrow f band heavier, is left out, so the real plasma energies are probably lower. r²SCAN misplaces the f levels of Yb, so the transitions from or to them are unreliable.", "The lowest plasmon is taken as the first energy at which ε₁ rises through zero with an ε₂ under 2, or under 5 if that zero is sharp. The strongest peak of energy loss can lie far higher. Over 8 eV ε₁ often grazes zero, so the plasmon can be many eV wide, and another zero could have counted. Its energy hasn't been tested against measurement.", "The remaining notes are on the crystal's structure and ground state.", "r²SCAN binds trivalent Yb too weakly, by about 0.6 eV for each Yb atom beyond its usual error, and divalent YbCl₂ by 0.4, in our tests against measurement. It also puts Yb's filled 4f levels too high, which narrows the gap of a compound of divalent Yb or closes it."], "values": {"unscreened_plasma_energy_of_free_electrons_eV": 2.83, "lowest_plasmon_eV": 17.82, "interband_onset_eV": null, "reflectance_percent": {"450 nm": 45, "550 nm": 54, "633 nm": 55, "650 nm": 55}, "permittivity_at_633_nm": {"ε1": -1.1, "ε2": 21}, "interband_ε2": {"0.5 eV": 82, "0.75 eV": 36, "1 eV": 22, "1.25 eV": 30, "1.5 eV": 26, "2 eV": 20, "3 eV": 12, "5 eV": 12}, "plasmonic_quality_−ε1/ε2_at_633_nm": 0.05, "colour_CIELAB": {"L*": 78, "a*": -2, "b*": 8, "C*": 8}, "sunlight_absorbed_by_an_opaque_piece_percent": 44, "daylight_through_a_10_nm_film_percent": 25, "absorption_of_a_small_sphere_in_water_um2_per_um3": {"400 to 700 nm": 17, "700 to 1350 nm": 5.3}, "mean_interband_ε2_from_800_to_2500_nm": 34}, "structure": {"cell": {"a": 10.161}, "sites": [["Yb", "8a", 0.25, 0.25, 0.25], ["Be", "8b", 0, 0, 0], ["Be", "96i", 0, 0.1137, 0.1769]], "relaxed_in": "r²SCAN", "starting_structure": "a calculated one from the Materials Project"}, "ground_state": {"method": "r²SCAN", "program": "dft", "energy_above_hull_meV_per_atom": 0, "magnetic_order": "none"}, "notes_on_the_results": {"notes": ["The mean ε₁ first rises through zero at 1.02 eV, but with an ε₂ of 22 that is too damped to count as a plasmon. The lowest zero that is sharp, or has little loss, is the plasmon at 17.82 eV.", "Up to 8 eV, the mean ε₂ of the transitions between bands has local peaks of 32 at 1.3 eV and 13 at 4.2 eV. It is already over 1 at 0.3 eV, the lowest energy that is looked at, so no onset is given. A clear window, in which it stays under 1 just above the plasmon, is looked for only where the plasmon lies under 5 eV.", "The absorption of a small sphere of it in water has no strong, clear peak between 0.5 and 5 eV, but rises to 46 μm² per μm³ by 5 eV. The sphere's plasmon needs ε₁ near −3.5 and a small ε₂.", "The remaining notes are on the crystal's structure and ground state.", "Spin–orbit coupling takes the ground state's density of states at the Fermi level from 0.19 to 0.32 per eV per atom."]}, "run_times": {"this_property": ["r²SCAN single point with independent-particle optics (28 atoms, 6×6×6 k-mesh, 101 empty bands): 8.2 min on 4 vCPUs (AMD EPYC)."]}}